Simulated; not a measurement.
{"formula": "MgTa2Ni9", "space_group": "P4/mmm", "property": "orbital make-up of the electronic states", "method": {"name": "r²SCAN, with Löwdin's projections of the states", "program": "our DFT code", "known_error": "In our tests on 61 crystals, our DFT code and VASP agreed within 0.05 eV on a centre and 1 point on a share nine times in ten, but another choice of orbitals often changes a share by 10 to 60% of itself, and typically moves a centre by 0.1 eV, or by 0.3 for an early metal's d and 0.7 for a metal's p."}, "notes": ["Our DFT code projects the states on free atoms' orbitals, made orthogonal by Löwdin's method, and our own script averages over energy, so counts and shares are approximate.", "A shell's centre is the mean energy of the middle 80% of its filled states, over all its element's atoms, and its marks are the means around their 10% and 90% points. Its count includes its share of the bonds, so a formally empty shell has one too.", "Energies are from the Fermi level, and states are counted down to −12 eV, or −17 for Ta 5d. A shell may have gaps between its marks, so its centre is a mean and needn't be a level. Weight in a distant band can pull a mark far out, and the centre too.", "Densities of states are of both spins, and are converged to about 5%, except beside narrow peaks and in dips. Those at the Fermi level are averaged over about 0.1 eV, so beside a steep edge they take in its tail.", "The rest of the states lies in shells that aren't named, such as most elements' outer s, or in no orbital, as between the atoms. Most metals' empty p shells aren't projected on, so their neighbours' counts and shares take in part of that weight.", "These states are calculated without spin–orbit coupling, which would split Ta 5d."], "structure": {"cell": {"a": 3.632, "c": 10.818}, "sites": [["Mg", "1a", 0, 0, 0], ["Ta", "2g", 0, 0, 0.3269], ["Ni", "1c", 0.5, 0.5, 0], ["Ni", "2e", 0, 0.5, 0.5], ["Ni", "2h", 0.5, 0.5, 0.3362], ["Ni", "4i", 0, 0.5, 0.1694]], "relaxed_in": "r²SCAN", "starting_structure": "a calculated one from the Alexandria database"}, "values": {"filled_shells": {"Ta 5d": {"electrons_per_atom": 4.1, "centre_eV": -4.11, "lower_mark_eV": -5.9, "upper_mark_eV": -1.8}, "Ni 3d": {"electrons_per_atom": 8.9, "centre_eV": -2.59, "lower_mark_eV": -4.4, "upper_mark_eV": -1.2}}, "states_at_the_fermi_level_per_eV_per_atom": 0.12, "mean_states_per_eV_per_atom_in_ranges_from_the_fermi_level": {"−1.5 to 0 eV": 0.83, "−0.3 to 0 eV": 0.073, "0 to 0.3 eV": 0.65, "0 to 1.5 eV": 0.83}, "shares_at_the_fermi_level_percent": {"Ni 3d": 42, "Ta 5d": 18, "the rest": 39}, "states_at_the_fermi_level_per_eV_per_atom_of_its_element": {"Ta 5d": 0.13, "Ni 3d": 0.069}}, "ground_state": {"method": "r²SCAN", "program": "our DFT code", "energy_above_hull_meV_per_atom": 6, "magnetic_order": "none"}, "notes_on_the_results": {"notes": ["Within 1.5 eV of the Fermi level the density of states, per eV and atom and averaged over about 0.1 eV, is highest (1.76) at −1.15 eV. Within 1.5 eV of the Fermi level it is lowest (0.057) at −0.30 eV."]}, "run_times": {"this_property": ["Our DFT code, r²SCAN single point with density of states (12 atoms, 400 k-points, 1,944-point k-mesh for the density of states): 35 s on 16 vCPUs (AMD EPYC)."]}}